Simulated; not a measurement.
{"formula": "Na2MnHf2Se6", "space_group": "C2/m", "property": "magnetic ground state among collinear orders", "method": {"name": "r²SCAN+rVV10", "program": "dft", "known_error": "On insulators without a U in our tests, it told rightly whether a magnet has a net moment or is an antiferromagnet in 124 of 135, missed measured ordered moments by 0.4 μB on average, and gave an order to 9 of 22 that really have none. Its competing phases and elements may have used any of our builds. Put on one zero, their energies agreed within 0.13 meV per atom in nine of ten, but about one magnetic run in fifty ended in another state."}, "notes": ["The moments are spins alone, and a site's is that within a sphere whose radius is about 0.4 of its atom's shortest bond.", "The values with spin–orbit coupling rest on a further run, with no atom moved and the spins started along c. All the others leave it out.", "Without a U, the gap in r²SCAN+rVV10 of a compound with moments on an open d shell can be several times too narrow."], "caution": "Some of these results are doubtful; see the notes after them.", "values": {"magnetic_order": "antiferromagnetic", "kind_of_order_is_decided_in_this_method": true, "net_moment_μB_per_formula_unit": 0.0, "site_moments_μB": {"Mn": [4.41, -4.41]}, "with_spin_orbit": {"sizes_of_spin_moments_μB": {"Mn": 4.41}}, "without_it_on_the_same_k_points": {"sizes_of_spin_moments_μB": {"Mn": 4.41}}, "list_of_orders": [{"order": "the ground state's order (spins opposed in all of the Mn–Mn pairs at 6.63 Å, half at 6.66 Å and none at 7.26 Å)", "energy_meV_per_magnetic_atom": -2.4}, {"order": "spins opposed in none of the Mn–Mn pairs at 6.63 Å, all at 6.66 Å and all at 7.26 Å", "energy_meV_per_magnetic_atom": -2.3}, {"order": "spins opposed in none of the Mn–Mn pairs at 6.63 Å, all at 6.66 Å and none at 7.26 Å", "energy_meV_per_magnetic_atom": -2.3}, {"order": "spins opposed in all of the Mn–Mn pairs at 6.63 Å, half at 6.66 Å and all at 7.26 Å", "energy_meV_per_magnetic_atom": -2.2}, {"order": "parallel spins", "energy_meV_per_magnetic_atom": 0}]}, "structure": {"cell": {"a": 6.628, "b": 11.546, "c": 7.258, "beta": 107.56}, "sites": [["Na", "4g", 0, 0.164, 0], ["Mn", "2c", 0, 0, 0.5], ["Hf", "4h", 0, 0.3329, 0.5], ["Se", "4i", 0.2676, 0, 0.2807], ["Se", "8j", 0.2427, 0.1693, 0.7203]], "relaxed_in": "r²SCAN+rVV10", "starting_structure": "a calculated one from the Alexandria database"}, "ground_state": {"method": "r²SCAN+rVV10", "program": "dft", "energy_above_hull_meV_per_atom": 7}, "notes_on_the_results": {"notes": ["By their coarse meshes of k-points, the list's energies can be several meV off.", "Spins are opposed in all of the Mn–Mn pairs at 6.63 Å and in half at 6.66 Å. The spins form alternating (110) layers, 5.5 Å apart. With its spins parallel, the net moment is 5.00 μB per formula unit, which counts the spin outside the spheres too.", "This is the lowest state found from six collinear starts. The list's distances and energies, per Mn, are from rougher runs with fewer k-points, on the structure relaxed from parallel spins. With the full k-points, and relaxed only where that promised a gain, this state lies 2.3 meV per Mn below parallel spins. Relaxing this order promised next to no gain, so its structure is the one to which the parallel start relaxed. The list leaves out further states, from −0.4 up."]}}